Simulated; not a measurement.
{"formula": "RbH2I3O9", "space_group": "P1", "property": "point defect", "of": {"defect": "interstitial Cu"}, "method": {"name": "r²SCAN supercell at one k-point, searched from several starting structures in PBEsol, corrected for its size, and set against HSE06's band edges", "program": "VASP 6.6.1, with our DFT code for the band edges and the permittivity, and pydefect 0.10.1 for the correction"}, "notes": ["Charges from +3 to −3 were calculated, in a supercell of 60 atoms whose images lie 10.0 Å apart. There, at one mean-value k-point, away from Γ, VASP relaxed 15 defect structures with PBEsol, and then, with r²SCAN, the best at each charge that the defect held. A relaxation stops, often at its first step in the second functional, once it is predicted to gain under 4 meV more in the first or 8 meV in the second, and that gain is counted. One that runs out of steps may have up to 50 meV left. The size correction (after Kumagai and Oba) uses a static permittivity of 6.9 to 14.0 by axis.", "The band edges are HSE06's, by our DFT code, 4.8 eV apart. Aligned by the mean electrostatic potential, HSE06's valence-band top lies 0.56 eV below r²SCAN's, and its conduction-band bottom 0.33 eV above r²SCAN's, whose gap is 3.95 eV with the supercell's settings. These values leave out spin–orbit coupling, which narrows the ground state's gap by 0.10 eV. Unless it is said below, a deep level stays put while those edges move, so its depth changes by that edge's shift.", "Each charge's spin was chosen at a k-point that splits degenerate levels, and in PBEsol unless another came close there, so a higher one may be the true one. Only its likeliest places were calculated, so a lower one may have been missed. Only the nearest neighbours are listed, so longer bonds may be left out.", "The remaining notes are on the crystal's structure and ground state.", "The gap in r²SCAN is typically 20 to 30% too narrow, by our tests."], "caution": "Some of these results are doubtful; see the notes after them.", "values": {"stable_charges": null, "transition_levels": null, "formation_energy_with_fermi_level_at_valence_band_top_eV": null, "formation_energy_with_fermi_level_in_mid_gap_eV": null}, "structure": {"cell": {"a": 7.482, "b": 7.591, "c": 8.245, "alpha": 77.96, "beta": 85.04, "gamma": 82.76}, "sites": [["Rb", "1a", 0, 0, 0], ["Rb", "1a", 0.2767, 0.63, 0.3044], ["H", "1a", 0.1271, 0.8703, 0.6398], ["H", "1a", 0.1652, 0.3113, 0.6815], ["H", "1a", 0.5654, 0.2275, 0.4782], ["H", "1a", 0.7156, 0.4057, 0.8189], ["I", "1a", 0.2992, 0.5148, 0.8151], ["I", "1a", 0.4918, 0.1343, 0.2321], ["I", "1a", 0.5409, 0.9434, 0.8007], ["I", "1a", 0.7482, 0.6876, 0.4878], ["I", "1a", 0.7844, 0.5016, 0.0652], ["I", "1a", 0.9771, 0.1483, 0.4664], ["O", "1a", 0.0022, 0.5773, 0.0563], ["O", "1a", 0.0472, 0.355, 0.5002], ["O", "1a", 0.1034, 0.0015, 0.6488], ["O", "1a", 0.1792, 0.6534, 0.6457], ["O", "1a", 0.2297, 0.287, 0.7861], ["O", "1a", 0.2734, 0.0584, 0.2426], ["O", "1a", 0.3763, 0.7886, 0.9009], ["O", "1a", 0.4482, 0.2426, 0.4249], ["O", "1a", 0.4534, 0.3532, 0.0944], ["O", "1a", 0.5212, 0.4798, 0.7162], ["O", "1a", 0.5509, 0.851, 0.4999], ["O", "1a", 0.5955, 0.0179, 0.985], ["O", "1a", 0.6788, 0.6124, 0.308], ["O", "1a", 0.7409, 0.7832, 0.7954], ["O", "1a", 0.7581, 0.1626, 0.5759], ["O", "1a", 0.8251, 0.2812, 0.2043], ["O", "1a", 0.8308, 0.3875, 0.8754], ["O", "1a", 0.9103, 0.8381, 0.3819]], "relaxed_in": "r²SCAN", "starting_structure": "a measured one from the Crystallography Open Database"}, "ground_state": {"method": "r²SCAN", "program": "our DFT code", "energy_above_hull_meV_per_atom": 0, "magnetic_order": "none"}, "notes_on_the_results": {"notes": ["The defect's levels aren't settled, since at a charge of −3 the whole cell rearranged. Started from the same rearrangement, the perfect supercell gains nothing that matters in PBEsol, so the rearrangement is the defect's own, and reaches too far for this cell.", "The study goes on without counting those runs of the defect, so none of the numbers below is settled. That leaves no calculated state at a charge of −3, though one there may be stable. It may lie far lower, so any formation energy below may be far too high, and any charge beyond those that were calculated is a guess. As the Fermi level rises through the gap, the defect's charge goes from +3 to +2, then +1, then −1, then −2. (+3/+2) lies 0.13 eV above the valence-band top and 4.71 eV below the conduction-band bottom. (+2/+1) lies 1.80 eV above the valence-band top and 3.04 eV below the conduction-band bottom. (+1/−1) lies 2.79 eV above the valence-band top and 2.06 eV below the conduction-band bottom. It takes more than one electron at once (negative U), and there the charge 0 lies 0.11 eV higher. (−1/−2) lies 4.63 eV above the valence-band top and 0.21 eV below the conduction-band bottom.", "At a charge of +1, it has 2 O at 1.91 Å. At a charge of +2, with one unpaired electron and 62% of the atoms' spin on one Cu, it has 4 O at 1.97 Å. At a charge of +3, it has 4 O at 1.86 Å. At a charge of −1, it has 3 O at 1.92 to 2.27 Å, and one H atom has moved 1.6 Å off its site. At a charge of −2, with one unpaired electron and 71% of the atoms' spin on one I and one O, it has 2 O at 1.84 to 1.89 Å, and one H atom has moved 1.6 Å off its site.", "Formation energy, not settled: 2.76 eV with the Fermi level in mid-gap (−1.59 eV at the valence-band top and 0.85 eV at the conduction-band bottom), with a chemical potential, counted from the element at 0 K, of −1.86 eV for Cu, in equilibrium with solid H₂O from the Materials Project, solid RbIO₃ from the Materials Project and solid Cu(IO₃)₂·2H₂O from the Materials Project. By these energies the crystal can't form from H₂, I₂ and O₂ at 1000 K and 1 bar (−0.71 eV for H, −1.06 eV for I and −1.10 eV for O), so the growth that needs the least of those gases is taken, whether or not it is the best. Where the energy is below zero, the defect would form until it had moved the Fermi level.", "At a charge of −1 the defect can capture a hole from the valence-band top, which frees 2.68 eV. Its luminescence isn't settled, since its levels aren't, so these numbers are only for information. The atoms then move, by 6.8 amu^½ Å in mass-weighted distance, and give 0.98 eV to phonons, so the emission peaks at 1.69 eV. Of that relaxation, 0.35 eV is the correction for the cell's size, mostly for the ions' polarisation beyond it. The motion and its forces are only those within the cell. By the forces that set off that motion, the phonons' mean energy is 55 meV, and so the Huang–Rhys factor is 18. That makes the band 0.55 eV wide at half its height in the cold, and 0.62 eV at 300 K. The two states' parabolas cross 0.73 eV up, which is the classical barrier to capture without light. Any error in HSE06's gap passes into these energies. This capture is at the level (0/−1), 2.68 eV above the valence-band top and 2.17 eV below the conduction-band bottom. That isn't among the levels above, since the state at a charge of 0 misses being stable by 0.11 eV where it comes nearest. In that state, with one unpaired electron and 62% of the atoms' spin on one Cu, it has 4 O at 1.94 to 2.00 Å, and one H atom has moved 1.6 Å off its site.", "At a charge of −1 and −3 at least one starting structure didn't settle, or rearranged the whole cell, and is left out. Where Cu has a partly filled d or f shell, its levels are less sure, since r²SCAN misplaces such a shell. That near the valence-band top, and at so high a charge, (+3/+2) may not lie in the gap at all, given the error of the correction for the cell's size. That near the conduction-band bottom, and at so high a charge, (−1/−2) may not lie in the gap at all, given the error of the correction for the cell's size.", "These further numbers aren't settled. A state at a charge of −3 isn't counted, since the whole cell rearranged. If it is counted, then by r²SCAN's own states, at +3, +2, +1, 0, −1, −2 and −3, (−1/−3) lies 1.01 eV below the conduction-band bottom."], "on_the_method": {"known_error": "This sort of defect wasn't checked systematically, but donors' levels deeper than 0.1 eV were 0.4 eV from measured ones on average, and anion vacancies' 0.6 eV; formation energies were 0.5 eV off for Schottky and Frenkel pairs, nearly all in halides, and a like calculation of neutral oxygen vacancies was 0.8 eV off."}}, "run_times": {"this_property": ["Our DFT code, r²SCAN single point (30 atoms, 3×3×3 k-mesh): 15 s on 16 vCPUs (AMD EPYC).", "Our DFT code, HSE06 single point with band energies (30 atoms, 18 k-points, bands at 4 k-points): 5.5 min on 16 vCPUs (AMD EPYC).", "Our DFT code, r²SCAN single point with band energies (30 atoms, 48 k-points, bands at 4 k-points): 19 s on 16 vCPUs (AMD EPYC).", "Our DFT code, r²SCAN DFPT Γ-point phonons, permittivity and Born charges with their ground state (30 atoms, 3×3×3 k-mesh, further k-points of its own for the field's response): 2.9 min on 16 vCPUs (AMD EPYC).", "pydefect, finite-size charge corrections, 20 runs: 2 to 3 s each on 4 vCPUs (AMD EPYC), summing to 49 s.", "Its runs, timed or not, include those on the perfect crystal, and any on an element, but not those behind its hull of competing phases."]}}